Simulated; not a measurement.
{"formula": "YAu8In2", "space_group": "C2/m", "property": "Bader charges", "method": {"name": "r²SCAN, with Bader's analysis of the density", "program": "our DFT code", "known_error": "In our tests on over 100 crystals, our DFT code's and VASP's mean charges of an element differed by 0.01 e in the median, and by about 0.3 e at most, in perchlorates, where our DFT code's match a calculation with all the electrons."}, "notes": ["Sites are numbered by element in the order of the structure's list, and are given only where an element's atoms differ by 0.05 e or more.", "A Bader charge is not an oxidation state: in a salt it's usually smaller, and in an alloy it also counts how the atoms share the space.", "Our own script averages the atoms' charges, and gives any maximum of the density on a bond between two like atoms of a non-metal or metalloid to those atoms.", "Electrons between the atoms, as in an electride, count as an atom's unless the density has a maximum there.", "The values leave out spin–orbit coupling."], "values": {"mean_charges_e": {"Y": 1.86, "Au": -0.43, "In": 0.81}, "charges_of_unlike_sites_e": {"Au1": -0.39, "Au2": -0.43, "Au3": -0.51, "Au4": -0.41}, "mean_basin_volumes_Å3": {"Y": 13.4, "Au": 20.5, "In": 16.3}}, "structure": {"cell": {"a": 15.255, "b": 4.214, "c": 6.747, "beta": 104.65}, "sites": [["Y", "2a", 0, 0, 0], ["Au", "4i", 0.098, 0, 0.4588], ["Au", "4i", 0.1795, 0, 0.9095], ["Au", "4i", 0.3617, 0, 0.8086], ["Au", "4i", 0.4593, 0, 0.2796], ["In", "4i", 0.2765, 0, 0.3397]], "relaxed_in": "r²SCAN", "starting_structure": "a calculated one from the Alexandria database"}, "ground_state": {"method": "r²SCAN", "program": "our DFT code", "energy_above_hull_meV_per_atom": 57, "magnetic_order": "none"}, "run_times": {"this_property": ["Our DFT code, r²SCAN single point with Bader charges (11 atoms, 432 k-points): 10 s on 16 vCPUs (AMD EPYC)."]}}